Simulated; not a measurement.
{"formula": "DyPtBi", "space_group": "F-43m", "property": "plasma frequency and Fermi velocity", "method": {"name": "r²SCAN", "program": "Our DFT code and BoltzTraP2 26.3.1", "known_error": "In our tests on 28 metals, its plasma frequencies missed the measured ones by 13% in the median and were mostly too high, most of all in the magnets Fe and FeSn, at 1.7 and 2.6 times the measured."}, "notes": ["The remaining notes are on the crystal's structure and ground state.", "Dy is calculated as trivalent, with its 4f electrons held in the core, so their moment and levels are left out. Its PAW file is pslibrary's, regenerated with an added f projector that was set by agreement with VASP.", "The ground state's values with spin–orbit coupling are our DFT code's without it, plus the changes that VASP finds in r²SCAN, since our DFT code can't add it with our PAW files that hold 4f electrons in the core."], "caution": "Some of these results are doubtful; see the notes after them.", "values": {"plasma_frequency_eV": null, "rms_fermi_velocity_1e5_m_per_s": null, "resistivity_times_mean_free_path_1e-16_ohm_m2": null}, "structure": {"cell": {"a": 6.686}, "sites": [["Dy", "4a", 0, 0, 0], ["Pt", "4c", 0.25, 0.25, 0.25], ["Bi", "4b", 0.5, 0.5, 0.5]], "relaxed_in": "r²SCAN", "starting_structure": "a calculated one from the Materials Project"}, "ground_state": {"method": "r²SCAN", "program": "our DFT code", "energy_above_hull_meV_per_atom": 0, "magnetic_order_without_4f_moments": "none"}, "notes_on_the_results": {"notes": ["BoltzTraP2 interpolated the bands from 1540 irreducible k-points. The sums over the Fermi surface are at 300 K, without spin–orbit coupling. The plasma frequency is Drude's, unscreened. All electrons are taken to have one mean free path λ, which isn't calculated. Correlations that make electrons heavier are left out. The figures below failed a check, so they are only a guide, and aren't given as values.", "The plasma frequency is 0.28 eV in all directions. The root-mean-square velocity is 2.89 × 10⁵ m/s.", "The resistivity times λ is 1900 × 10⁻¹⁶ Ω m² in all directions. A product of over 999 isn't given as a value, since it is only rough, and the k-mesh's noise can make it far too low.", "With under 0.02 states per eV and atom at the Fermi level the sums are unsure, since the k-meshes may miss or misjudge such small pockets of carriers. The valence and conduction bands overlap by next to nothing, if at all, so the number of carriers depends strongly on the temperature.", "The remaining notes are on the crystal's structure and ground state.", "The ground state's bands, in r²SCAN, touch or overlap only slightly, and that functional can close a real gap."]}, "run_times": {"this_property": ["Our DFT code, r²SCAN single point with band energies, 8 runs (3 atoms, 9×9×9 k-mesh): from 7 s (bands at 320 k-points) to 14 s (bands at 624 k-points) on 4 vCPUs, summing to 82 s.", "Our DFT code, r²SCAN single point with band energies (3 atoms, 9×9×9 k-mesh, bands at 1,540 k-points): 12 s on 16 vCPUs (AMD EPYC).", "BoltzTraP2, band interpolation and Boltzmann transport, 5 runs (3 atoms, 3 bands): from 4 s (45 irreducible k-points) to 36 s (1,540 irreducible k-points) on 4 vCPUs (AMD EPYC), summing to 61 s.", "Together these used 13 vCPU-minutes."]}}